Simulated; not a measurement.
{"formula": "Pd12Cu3In", "space_group": "P4/mmm", "property": "optical response and colour of a metal", "method": {"name": "r²SCAN", "program": "dft", "known_error": "In our tests on 21 metals, its reflectance near 633 nm missed the measured one by 4 percentage points in the median, but by 19 to 28 in copper, TiN and AuAl₂, and in an earlier test by 38 in VN."}, "notes": ["The spectrum is that of independent particles, without local fields or spin–orbit coupling. The free electrons' damping isn't calculated, but taken as 0.1 eV. The transitions between bands are smeared by 0.1 eV, and their lifetimes, which would smooth peaks and dips, are left out.", "A reflectance is a flat surface's at normal incidence, and the colour is that of its mirror reflection in daylight. They and ε are means over polarisations. The film is free-standing and has that mean ε, and the sunlight is AM1.5G. The sphere is far smaller than the wavelength, and a value for a range is a mean over photon energy.", "The lowest plasmon is taken as the first energy at which ε₁ rises through zero with an ε₂ under 2, or under 5 if that zero is sharp."], "values": {"unscreened_plasma_energy_of_free_electrons_eV": 5.36, "least_unscreened_plasma_energy_over_polarisations_eV": 5.14, "polarisation_of_plasmon_and_onset": "none, as they are those of the mean ε", "lowest_plasmon_eV": null, "interband_onset_eV": null, "reflectance_percent": {"450 nm": 62, "550 nm": 65, "633 nm": 68, "650 nm": 68}, "permittivity_at_633_nm": {"ε1": -12, "ε2": 18}, "interband_ε2": {"0.5 eV": 79, "0.75 eV": 44, "1 eV": 33, "1.25 eV": 27, "1.5 eV": 24, "2 eV": 17, "3 eV": 9.3, "5 eV": 6.1}, "plasmonic_quality_−ε1/ε2_at_633_nm": 0.69, "colour_CIELAB": {"L*": 85, "a*": 1, "b*": 3, "C*": 3}, "sunlight_absorbed_by_an_opaque_piece_percent": 28, "daylight_through_a_10_nm_film_percent": 25, "width_of_hyperbolic_range_eV": 0.0, "absorption_of_a_small_sphere_in_water_um2_per_um3": {"400 to 700 nm": 18, "700 to 1350 nm": 3.9}, "mean_interband_ε2_from_800_to_2500_nm": 38}, "structure": {"cell": {"a": 3.89, "c": 15.431}, "sites": [["Pd", "1a", 0, 0, 0], ["Pd", "1b", 0, 0, 0.5], ["Pd", "2g", 0, 0, 0.2435], ["Pd", "4i", 0, 0.5, 0.1217], ["Pd", "4i", 0, 0.5, 0.3665], ["Cu", "1c", 0.5, 0.5, 0], ["Cu", "2h", 0.5, 0.5, 0.2442], ["In", "1d", 0.5, 0.5, 0.5]], "relaxed_in": "r²SCAN", "starting_structure": "a calculated one from the Alexandria database"}, "ground_state": {"method": "r²SCAN", "program": "dft", "energy_above_hull_meV_per_atom": 18, "magnetic_order": "none"}, "notes_on_the_results": {"notes": ["The free electrons' plasma energy is 5.36 eV (5.5 across c and 5.1 along c). The mean ε₁ first rises through zero at 7.33 eV, but with an ε₂ of 2.5 that is too damped to count as a plasmon. With such a loss a zero counts only if its width is under a fifth of its energy, and this one's width is 6.45 eV. The mean ε has no plasmon up to 24 eV.", "The mean ε₂ of the transitions between bands is already over 1 at 0.3 eV, the lowest energy that is looked at, so no onset is given.", "The absorption of a small sphere of it in water has no strong, clear peak between 0.5 and 5 eV, but rises to 82 μm² per μm³ by 5 eV. The sphere's plasmon needs ε₁ near −3.5 and a small ε₂."]}, "run_times": {"this_property": ["r²SCAN single point with independent-particle optics (16 atoms, 256 k-points, 128-point k-mesh for the optics, 278 bands, k·p interpolation between the k-points): 4.4 min on 4 vCPUs (Intel Xeon)."]}}